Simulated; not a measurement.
{"formula": "Ba2LaTi2O7", "space_group": "I4/mmm", "property": "magnetic ground state among collinear orders", "method": {"name": "r²SCAN+U (U = 1.4 eV on Ti)", "program": "dft", "known_error": "On oxides and halides with a U in our tests, it told rightly whether a magnet has a net moment or is an antiferromagnet in 158 of 184, missed measured ordered moments by 0.3 μB on average, and gave an order to 10 of 11 that really have none. Its competing phases and elements may have used any of our builds. Put on one zero, their energies agreed within 0.13 meV per atom in nine of ten, but about one magnetic run in fifty ended in another state."}, "notes": ["The moments are spins alone, and a site's is that within a sphere whose radius is about 0.4 of its atom's shortest bond.", "A U can give moments to a compound with one d electron that really has none, as it does the metal SrVO₃, and VO₂, whose ions really pair."], "caution": "Some of these results are doubtful; see the notes after them.", "values": {"magnetic_order": "antiferromagnetic", "kind_of_order_is_decided_in_this_method": true, "net_moment_μB_per_formula_unit": 0.0, "site_moments_μB": {"Ti": [0.31, -0.31]}, "list_of_orders": [{"order": "the ground state's order (spins opposed in all of the Ti–Ti pairs at 3.94 Å, half at 4.01 Å and half at 7.15 Å)", "energy_meV_per_magnetic_atom": -13.5}, {"order": "spins opposed in none of the Ti–Ti pairs at 3.94 Å, half at 4.01 Å and half at 7.15 Å", "energy_meV_per_magnetic_atom": -12.8}, {"order": "parallel spins", "energy_meV_per_magnetic_atom": 0}, {"order": "spins opposed in none of the Ti–Ti pairs at 3.94 Å, none at 4.01 Å and all at 7.15 Å", "energy_meV_per_magnetic_atom": 0.0}, {"order": "spins opposed in all of the Ti–Ti pairs at 3.94 Å, all at 4.01 Å and half at 7.15 Å", "energy_meV_per_magnetic_atom": 34}]}, "structure": {"cell": {"a": 4.008, "c": 21.002}, "sites": [["Ba", "4e", 0, 0, 0.182], ["La", "2a", 0, 0, 0], ["Ti", "4e", 0, 0, 0.4063], ["O", "2b", 0, 0, 0.5], ["O", "4e", 0, 0, 0.3129], ["O", "8g", 0, 0.5, 0.0869]], "relaxed_in": "r²SCAN+U (U = 1.4 eV on Ti)", "starting_structure": "a calculated one, made by putting other elements into a structure from the Materials Project or the Crystallography Open Database and relaxing it with the learned potential PET-OMat"}, "ground_state": {"method": "r²SCAN+U", "program": "dft", "energy_above_hull_meV_per_atom": 8}, "notes_on_the_results": {"notes": ["By their coarse meshes of k-points, the list's energies can be several meV off.", "Spins are opposed in all of the Ti–Ti pairs at 3.94 Å and in half at 4.01 Å. The pairs that O bridges at over 140° are Ti–O–Ti at 3.94 Å (180°), all opposed; and Ti–O–Ti at 4.01 Å (172°), half opposed.", "This is the lowest state found from nine collinear starts. The list's distances and energies, per Ti, are from rougher runs with fewer k-points, on the structure relaxed from parallel spins. With the two compared states relaxed and with the full k-points, this state lies 8.4 meV per Ti below parallel spins. The list leaves out further states, from +0.4 up.", "In its magnetic order, a distortion strains the crystal by up to 0.4%, which is averaged out in the structure that is given.", "The electrons with a U may settle in several states, and this is the lowest that a search found in this cell.", "The ground state's Fermi level lies about 0.8 eV above a gap of about 2.6 eV, with 2 electrons between them for every 24 atoms.", "The crystal comes out as a metal with its U, which suits insulators: a U favours moments, and an order of charges or orbitals that would open a gap can be missed."]}}